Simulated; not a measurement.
{"formula": "K3Ag2F6", "space_group": "I4/mmm", "property": "relaxed structure and formation energy", "method": {"name": "r²SCAN", "program": "dft", "known_error": "On oxides and halides in our tests, it missed measured formation enthalpies by 0.07 eV per atom and volumes by 1% on average. Its competing phases and elements may have used any of our builds. Put on one zero, their energies agreed within 0.13 meV per atom in nine of ten, but about one magnetic run in fifty ended in another state."}, "notes": ["A learned potential took the relaxation's first steps, and DFT finished it. No distortion of lower symmetry was looked for, except any that an order of spins or orbitals brings, so the crystal may be unstable against one.", "The hull is built from a list of measured and predicted phases of these elements, in the same method. Most of those were relaxed by a learned potential and then loosely by DFT, which in a few left the potential's cell as it was.", "In our tests the cohesive energies of 22 transition metals missed by 0.4 eV per atom on average, and a compound carries its elements' errors in proportion.", "The states at the Fermi level are averaged over about 0.1 eV.", "A label such as K1 counts that element's sites, in the structure's order.", "The formation energy is relative to bcc K, fcc Ag and F₂ molecules.", "Our list of phases has no other structure of this formula, so none was compared."], "caution": "Some of these results are doubtful; see the notes after them.", "values": {"formation_energy_eV_per_atom": -2.18, "energy_above_hull_meV_per_atom": 37, "cohesive_energy_eV_per_atom": 3.41, "band_gap_eV": 0.0, "states_at_fermi_level_per_eV_per_atom": 0.18, "unenhanced_sommerfeld_coefficient_mJ_per_K2_per_mol_of_atoms": 0.43, "density_g_per_cm3": 3.84, "volume_Å3_per_atom": 17.59, "magnetic_order": "none", "dimensions_of_bonding": 3, "is_polar": false, "nearest_neighbours_Å": {"Ag–F": 2.17, "K–F": 2.5}, "neighbours": {"K1": "8 F at 2.70 Å [KF₈ cube]", "K2": "9 F (1 at 2.50, 4 at 3.06 and 4 at 3.07 Å)", "Ag": "5 F (4 at 2.17 and 1 at 2.32 Å) [AgF₅ square pyramid]", "F1": "1 Ag at 2.32 Å and 5 K (1 at 2.50 and 4 at 3.07 Å)", "F2": "2 Ag at 2.17 Å (174° apart) and 4 K (2 at 2.70 and 2 at 3.06 Å)"}, "shortest_distances_of_other_pairs_Å": {"Ag–Ag": 3.45, "K–Ag": 3.51, "K–K": 3.78}, "lowest_mixture_of_other_formulas": [{"formula": "K2AgF4", "space_group": "P2_1/c", "share_of_atoms": 0.764, "formation_energy_eV_per_atom": -2.307, "structure_is_from": "the Materials Project"}, {"formula": "KAg4F4", "space_group": "I4/m", "share_of_atoms": 0.164, "formation_energy_eV_per_atom": -1.479, "structure_is_from": "our own calculations"}, {"formula": "KF", "space_group": "Fm-3m", "share_of_atoms": 0.073, "formation_energy_eV_per_atom": -2.929, "structure_is_from": "the Materials Project"}], "energy_above_that_mixture_meV_per_atom": 37}, "structure": {"cell": {"a": 4.329, "c": 20.657}, "sites": [["K", "2a", 0, 0, 0], ["K", "4e", 0, 0, 0.1828], ["Ag", "4e", 0, 0, 0.4164], ["F", "4e", 0, 0, 0.304], ["F", "8g", 0, 0.5, 0.078]], "relaxed_in": "r²SCAN", "before_relaxation": {"source": "a calculated one from the Alexandria database", "space_group": "I4/mmm", "cell": {"a": 4.38, "c": 21.79}, "sites": [["K", "2a", 0, 0, 0], ["K", "4e", 0, 0, 0.1858], ["Ag", "4e", 0, 0, 0.4108], ["F", "4e", 0, 0, 0.3018], ["F", "8g", 0, 0.5, 0.0785]]}}, "notes_on_the_results": {"notes": ["Through its 5 F, Ag shares corners with 4 Ag (Ag–F–Ag 174°). That count leaves out K.", "The relaxed crystal is itself among the listed phases, one from Alexandria.", "No lower state came from starting with parallel or opposed spins.", "By the formula's charges, there are holes on its Ag or its anions, which r²SCAN may spread too far. So the real crystal may have moments or a gap, as most other salts with such holes do in our calculations."]}, "run_times": {"relaxation_and_ground_state": ["The learned potential PET-MAD, first guess at the structure, which DFT may not use (11 atoms): 10 s on 4 vCPUs (AMD EPYC).", "r²SCAN single point, 11 runs: from 8 s (11 atoms, 200 k-points, light settings) to 38 s (22 atoms, 64 k-points, spin-polarised, light settings) on 4 vCPUs (Intel Xeon), summing to 3.5 min.", "r²SCAN single point, 6 runs (22 atoms, spin-polarised, light settings): from 12 s (64 k-points) to 17 s (100 k-points) on 16 vCPUs (Intel Xeon), summing to 85 s.", "r²SCAN relaxation (11 atoms, 243 k-points, 6 steps): 9 s on 16 vCPUs (Intel Xeon).", "r²SCAN single point with band energies (11 atoms, 243 k-points, bands at 127 k-points): 17 s on 16 vCPUs (Intel Xeon).", "Together these used 44 vCPU-minutes."]}}